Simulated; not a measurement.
{"formula": "Zn2MoO4(TeO3)", "space_group": "P2_1", "property": "relaxed structure and ground state", "method": {"name": "PBE+U (U = 4.38 eV on Mo)", "program": "dft", "in_general": "The crystal is relaxed with density functional theory in a plane-wave PAW code, using PBE+U, with spin. That is PBE, a GGA functional, with Dudarev's U of 2.4 eV on V, 2.8 eV on Cr, 3.9 eV on Mn, 3.5 eV on Fe, 3.32 eV on Co, 6.2 eV on Ni, 4.38 eV on Mo and 6.2 eV on W. DFT starts from a learned potential's guess (PET-MAD or PET-OMat) where that lies near the starting structure, and from the starting structure too where the guess goes far. A few collinear magnetic orders are tried wherever a moment survives, and the relaxation keeps the starting symmetry unless such an order, or an order of the orbitals, lowers it. All this is at 0 K, for perfectly ordered crystals, without zero-point energy, spin–orbit coupling or long-range dispersion forces. Each U acts on the metal's d orbitals, made orthogonal to its neighbours' orbitals. The values are those that Wang et al. use (2021, Sci. Rep. 11, 15496), but we refitted V's, Cr's and Fe's to measured enthalpies, since theirs act on other orbitals and are too strong on these. With a U the d electrons can settle in several states, so the DFT code searches for the lowest within the cell. Where its orbitals have less symmetry than the crystal, the atoms are free to follow.", "caveats": ["The reference energies of O₂, F₂, Cl₂ and each metal with a U, and most values of U, were fitted to measured formation enthalpies, which may have included this crystal's."]}, "structure": {"cell": {"a": 5.212, "b": 8.762, "c": 7.402, "beta": 100.9}, "sites": [["Zn", "2a", 0.0279, 0, 0.261], ["Zn", "2a", 0.4406, 0.169, 0.9754], ["Mo", "2a", 0.4108, 0.6668, 0.4795], ["Te", "2a", 0.0058, 0.877, 0.8607], ["O", "2a", 0.1865, 0.3391, 0.9477], ["O", "2a", 0.2088, 0.6941, 0.8749], ["O", "2a", 0.1974, 0.5289, 0.5454], ["O", "2a", 0.251, 0.8446, 0.4401], ["O", "2a", 0.2421, 0.9902, 0.0422], ["O", "2a", 0.2967, 0.1845, 0.3473], ["O", "2a", 0.5118, 0.1033, 0.7327]], "relaxed_in": "PBE+U (U = 4.38 eV on Mo)", "starting_structure": "a measured one from the Crystallography Open Database", "before_relaxation": {"space_group": "P2_1", "cell": {"a": 5.178, "b": 8.409, "c": 7.241, "beta": 99.35}, "sites": [["Zn", "2a", 0.022, 0, 0.2605], ["Zn", "2a", 0.4488, 0.1796, 0.9894], ["Mo", "2a", 0.4222, 0.6718, 0.4842], ["Te", "2a", 0.0161, 0.8909, 0.855], ["O", "2a", 0.1885, 0.3497, 0.9567], ["O", "2a", 0.2038, 0.6986, 0.8655], ["O", "2a", 0.2233, 0.5185, 0.551], ["O", "2a", 0.2439, 0.848, 0.4499], ["O", "2a", 0.2551, 0.9883, 0.0461], ["O", "2a", 0.2916, 0.1963, 0.3427], ["O", "2a", 0.4939, 0.1125, 0.7319]]}}, "values": {"volume_Å3_per_atom": 15.09, "density_g_per_cm3": 4.67, "formation_energy_eV_per_atom": -1.729, "band_gap_eV": 3.39, "least_direct_gap_eV": 3.39, "magnetic_order": "none"}, "measured": ["Measured at 293 K: a = 5.178 Å, b = 8.409 Å, c = 7.241 Å and β = 99.35° (Nguyen et al., Inorganic Chemistry, 2011; COD 4325287). The relaxed volume is 6.7% larger. In the measured cell, the relaxed fractional coordinates put every atom within 0.19 Å of its measured place."], "notes_on_the_results": {"notes": ["Relaxed Zn₂MoO₄(TeO₃): space group P2_1, 22 atoms in the primitive cell, 15.09 Å³ per atom, 4.67 g/cm³", "Neighbours: Zn1 has 6 O at 2.03 to 2.23 Å [ZnO₆ octahedron, angles 73 to 107°]. Zn2 has 4 O (1 at 1.96, 1 at 1.98 and 2 at 1.99 Å) [ZnO₄ tetrahedron, angles 101 to 121°]. Mo has 4 O at 1.76 to 1.80 Å [MoO₄ tetrahedron]. Te has 3 O (2 at 1.91 and 1 at 1.92 Å) [TeO₃ trigonal pyramid]. O1 and O2 have 1 Te at 1.91 Å and 2 Zn (1 at 1.96 to 1.98 and 1 at 2.23 Å). O3, O4, O6 and O7 have 1 Mo at 1.76 to 1.80 Å and 1 Zn at 1.99 to 2.16 Å (Mo–O–Zn 124 to 150°). O5 has 1 Te at 1.92 Å and 2 Zn at 1.99 and 2.14 Å. The shortest Zn–Mo distance is 3.50 Å and Zn–Zn 3.61 Å.", "Formation energy: −1.729 eV per atom, from hcp Zn (space group P6_3/mmc), Mo's fitted energy, trigonal Te (space group P3_121) and O₂'s fitted energy.", "Magnetism: no moments survive from a start with parallel spins.", "Occupations of the d shells' natural orbitals, out of 1 for each spin, with U = 4.38 eV on Mo: Mo, 0.41, 0.40 × 2, 0.39, 0.38 in both spins.", "Band gap (PBE+U): 3.39 eV, direct, at Γ."]}, "run_times": {"this_calculation": ["The learned potential PET-MAD, first guess at the structure, which DFT may not use (22 atoms): 12 s on 4 vCPUs (AMD EPYC).", "PBE+U single point, 2 runs (22 atoms): 65 s (36 k-points, spin-polarised) and 95 s (120 k-points) on 4 vCPUs (Intel Xeon).", "PBE+U relaxation (22 atoms, 36 k-points, 8 steps): 26 s on 16 vCPUs (Intel Xeon).", "PBE+U single point with band energies (22 atoms, 120 k-points, bands at 73 k-points): 39 s on 16 vCPUs (Intel Xeon).", "PBE+U single point with band energies (22 atoms, 120 k-points, bands at 5 k-points): 89 s on 4 vCPUs (Intel Xeon).", "Together these used 35 vCPU-minutes."]}}